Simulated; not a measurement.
{"formula": "Li4AuTl3", "space_group": "P4/mmm", "property": "relaxed structure and formation energy", "method": {"name": "r²SCAN", "program": "our DFT code", "known_error": "On alloys and other crystals with few anions or none in our tests, it missed measured formation enthalpies by 0.05 eV per atom and volumes by 1.5% on average. Its competing phases and elements may have used any of our builds. Put on one zero, their energies agreed within 0.13 meV per atom in nine of ten, but about one magnetic run in fifty ended in another state."}, "notes": ["A learned potential took the relaxation's first steps, and DFT finished it. No distortion of lower symmetry was looked for, except any that an order of spins or orbitals brings, so the crystal may be unstable against one.", "The values with spin–orbit coupling rest on a further run, with no atom moved. All the others leave it out. In our tests on six compounds, our DFT code and VASP differed by 0.01 eV per atom on average in the coupling's effect on the formation energy.", "The hull is built from a list of measured and predicted phases of these elements, in the same method. Most of those were relaxed by a learned potential and then loosely by DFT, which in a few left the potential's cell as it was.", "In our tests the cohesive energies of 22 transition metals missed by 0.4 eV per atom on average, and a compound carries its elements' errors in proportion.", "Without spin–orbit coupling, which lowers free atoms of Tl, Pb, Bi and Po, the cohesive energy is too high.", "The states at the Fermi level are averaged over about 0.1 eV.", "A label such as Li1 counts that element's sites, in the structure's order.", "The formation energy is relative to bcc Li, fcc Au and hcp Tl.", "Our list of phases has no other structure of this formula, so none was compared."], "values": {"formation_energy_eV_per_atom": -0.322, "energy_above_hull_meV_per_atom": 0, "cohesive_energy_eV_per_atom": 2.32, "band_gap_eV": 0.0, "states_at_fermi_level_per_eV_per_atom": 0.31, "unenhanced_sommerfeld_coefficient_mJ_per_K2_per_mol_of_atoms": 0.73, "density_g_per_cm3": 9.16, "volume_Å3_per_atom": 18.99, "magnetic_order": "none", "formation_energy_with_spin_orbit_eV_per_atom": -0.347, "band_gap_with_spin_orbit_eV": 0.0, "states_at_fermi_level_with_spin_orbit_per_eV_per_atom": 0.32, "dimensions_of_bonding": 3, "is_polar": false, "nearest_neighbours_Å": {"Li–Li": 2.71, "Li–Au": 2.74, "Li–Tl": 2.95}, "neighbours": {"Li1": "1 Li at 2.71 Å, 4 Au at 2.74 Å and 4 Tl at 2.95 Å", "Li2": "8 Tl (4 at 2.98 and 4 at 2.99 Å) and 4 Li at 3.36 Å", "Au": "8 Li at 2.74 Å and 2 Tl at 3.11 Å", "Tl1": "8 Li at 2.99 Å and 4 Tl at 3.36 Å", "Tl2": "8 Li (4 at 2.95 and 4 at 2.98 Å), 1 Au at 3.11 Å and 4 Tl at 3.36 Å"}, "shortest_distances_of_other_pairs_Å": {"Au–Au": 3.36}, "lowest_mixture_of_other_formulas": [{"formula": "Li3AuTl2", "space_group": "P4/mmm", "share_of_atoms": 0.75, "formation_energy_eV_per_atom": -0.345, "structure_is_from": "Alexandria"}, {"formula": "LiTl", "space_group": "Pm-3m", "share_of_atoms": 0.25, "formation_energy_eV_per_atom": -0.251, "structure_is_from": "the Materials Project"}], "energy_above_that_mixture_meV_per_atom": -1}, "structure": {"cell": {"a": 3.361, "c": 13.443}, "sites": [["Li", "2g", 0, 0, 0.1009], ["Li", "2g", 0, 0, 0.3649], ["Au", "1c", 0.5, 0.5, 0], ["Tl", "1d", 0.5, 0.5, 0.5], ["Tl", "2h", 0.5, 0.5, 0.2315]], "relaxed_in": "r²SCAN", "before_relaxation": {"source": "a calculated one from the Alexandria database", "space_group": "P4/mmm", "cell": {"a": 3.382, "c": 13.649}, "sites": [["Li", "2g", 0, 0, 0.1005], ["Li", "2g", 0, 0, 0.3661], ["Au", "1c", 0.5, 0.5, 0], ["Tl", "1d", 0.5, 0.5, 0.5], ["Tl", "2h", 0.5, 0.5, 0.2314]]}}, "notes_on_the_results": {"notes": ["The relaxed crystal is itself among the listed phases, one from Alexandria.", "No moments survive from a start with parallel spins."]}, "run_times": {"relaxation_and_ground_state": ["The learned potential PET-MAD, first guess at the structure, which DFT may not use (8 atoms): 15 s on 4 vCPUs (AMD EPYC).", "Our DFT code, r²SCAN single point, 4 runs (8 atoms): from 7 s (256 k-points, light settings) to 17 s (576 k-points) on 4 vCPUs (Intel Xeon), summing to 46 s.", "Our DFT code, r²SCAN relaxation (8 atoms, 256 k-points, 7 steps): 16 s on 4 vCPUs (Intel Xeon).", "Our DFT code, r²SCAN single point with band energies (8 atoms, 256 k-points, bands at 162 k-points): 11 s on 4 vCPUs (Intel Xeon).", "Our DFT code, r²SCAN single point with density of states (8 atoms, 144 k-points, 1,152-point k-mesh for the density of states): 18 s on 4 vCPUs (Intel Xeon).", "Our DFT code, r²SCAN+SOC single point with density of states (8 atoms, 144 k-points, 1,152-point k-mesh for the density of states): 13 s on 16 vCPUs (Intel Xeon).", "Together these used 11 vCPU-minutes."]}}